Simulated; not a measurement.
{"formula": "CsCuAm2S4", "space_group": "Cmcm", "property": "orbital make-up of the electronic states", "method": {"name": "r²SCAN+rVV10, with Löwdin's projections of the states", "program": "our DFT code", "known_error": "In our tests on 61 crystals, our DFT code and VASP agreed within 0.05 eV on a centre and 1 point on a share nine times in ten, but another choice of orbitals often changes a share by 10 to 60% of itself, and typically moves a centre by 0.1 eV, or by 0.3 for an early metal's d and 0.7 for a metal's p."}, "notes": ["Our DFT code projects the states on free atoms' orbitals, made orthogonal by Löwdin's method, and our own script averages over energy, so counts and shares are approximate.", "A shell's centre is the mean energy of the middle 80% of its filled states, over all its element's atoms, and its marks are the means around their 10% and 90% points. Its count includes its share of the bonds, so a formally empty shell has one too.", "Energies are from the Fermi level, and states are counted down to −12 eV, or −17 for Cs 5p, Am 6d and S 3p. A shell may have gaps between its marks, so its centre is a mean and needn't be a level. Weight in a distant band can pull a mark far out, and the centre too.", "In reality the 5f states of Am are much changed by spin–orbit coupling and by correlation, which are left out, so their figures are only a rough guide.", "Densities of states are of both spins, and are converged to about 5%, except beside narrow peaks and in dips. Those at the Fermi level are averaged over about 0.1 eV, so beside a steep edge they take in its tail.", "The empty d shell of Cs isn't projected on, though those of Ca, Sr and Ba are. So the other atoms' figures take in part of that weight, and can read up to about a fifth higher than they would beside one of those three.", "The rest of the states lies in shells that aren't named, such as most elements' outer s, or in no orbital, as between the atoms. Most metals' empty p shells aren't projected on, so their neighbours' counts and shares take in part of that weight.", "The d shell of Am is wide enough to take in part of the neighbours' states, so its weight in the filled states and at the Fermi level can be too high.", "These states are calculated without spin–orbit coupling, which would split Cs 5p.", "The remaining notes are on the crystal's structure and ground state.", "Nearly all the compounds of Am from which the hull is built are copies of like elements' compounds, so a missing competing phase is likelier than usual.", "A partly filled 5f shell has several states in r²SCAN, and a calculation can end in one that is up to 0.1 eV per atom above the lowest, with another gap and another ranking of the magnetic orders. In our tests against measurement, r²SCAN bound trivalent americium too weakly, by about 0.8 eV for each Am atom, and tetravalent by 0.4. So it can make americium divalent where it really isn't.", "The ground state's moments on americium are the spins alone, without the orbital moments that spin–orbit coupling brings. In trivalent americium, the usual kind, the orbital moment cancels the spin, so americium may really have no moment.", "r²SCAN puts the filled 5f levels of americium too high and the empty ones too low, which can close a gap, and then makes its magnetic order unreliable.", "r²SCAN+rVV10 can give a metal moments that are too large, or that the real one lacks, and can choose the wrong order."], "caution": "The crystal's structure or ground state is in some doubt; see the notes after the results.", "values": {"filled_shells": {"Cs 5p": {"electrons_per_atom": 5.9, "centre_eV": -8.3, "lower_mark_eV": -8.6, "upper_mark_eV": -7.3}, "Cu 3d": {"electrons_per_atom": 9.6, "centre_eV": -2.45, "lower_mark_eV": -4.0, "upper_mark_eV": -1.1}, "Am 6d": {"electrons_per_atom": 2.0, "centre_eV": null, "lower_mark_eV": null, "upper_mark_eV": -1.5}, "Am 5f": {"electrons_per_atom": 6.5, "centre_eV": -0.7, "lower_mark_eV": -1.7, "upper_mark_eV": -0.3}, "S 3p": {"electrons_per_atom": 4.6, "centre_eV": -3.02, "lower_mark_eV": -4.6, "upper_mark_eV": -1.3}}, "states_at_the_fermi_level_per_eV_per_atom": 0.61, "mean_states_per_eV_per_atom_in_ranges_from_the_fermi_level": {"−1.5 to 0 eV": 1.35, "−0.3 to 0 eV": 0.66, "0 to 0.3 eV": 0.55, "0 to 1.5 eV": 0.17}, "shares_at_the_fermi_level_percent": {"Am 5f": 65, "S 3p": 23, "Cu 3d": 6, "Am 6d": 3, "the rest": 3}, "states_at_the_fermi_level_per_eV_per_atom_of_its_element": {"Cu 3d": 0.29, "Am 6d": 0.082, "Am 5f": 1.58, "S 3p": 0.27}}, "structure": {"cell": {"a": 4.044, "b": 14.165, "c": 13.873}, "sites": [["Cs", "4c", 0, 0.1019, 0.25], ["Cu", "4c", 0, 0.8296, 0.25], ["Am", "8f", 0, 0.3661, 0.057], ["S", "4a", 0, 0, 0], ["S", "4c", 0, 0.4124, 0.25], ["S", "8f", 0, 0.2566, 0.6095]], "relaxed_in": "r²SCAN+rVV10", "starting_structure": "a guess, made by putting other elements into another crystal's structure, with its cell estimated from like compounds, by learned potentials and a fit to DFT's volumes"}, "ground_state": {"method": "r²SCAN+rVV10", "program": "our DFT code", "energy_above_hull_meV_per_atom": 0, "magnetic_order": "ferromagnetic"}, "notes_on_the_results": {"notes": ["Part of Am 6d lies far down, among the s bands, which pull its lower mark down to −12.8 eV, and can pull its centre too, which comes out at −4.94 eV, so neither is given as a value.", "Within 1.5 eV of the Fermi level the density of states, per eV and atom and averaged over about 0.1 eV, is highest (3.16) at −0.70 eV. It stays above half of that from −0.88 to −0.43 eV. Unaveraged, it is under 0.002, as in a gap or a very light band, from about +0.77 to +1.22 eV.", "The remaining notes are on the crystal's structure and ground state.", "Spin–orbit coupling takes the ground state's density of states at the Fermi level from 0.61 to 0.80 per eV per atom. So large a change may come from a sharp peak, and is then unreliable."]}, "run_times": {"this_property": ["Our DFT code, r²SCAN+rVV10 single point with density of states (16 atoms, 243 k-points, 1,445-point k-mesh for the density of states, spin-polarised): 5.0 min on 16 vCPUs (Intel Xeon)."]}}